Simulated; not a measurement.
{"formula": "Nb4B3C2", "space_group": "Cmcm", "property": "relaxed structure and formation energy", "method": {"name": "r²SCAN", "program": "dft", "known_error": "On alloys and other crystals with few anions or none in our tests, it missed measured formation enthalpies by 0.05 eV per atom and volumes by 1.5% on average. Its competing phases and elements may have used any of our builds. Put on one zero, their energies agreed within 0.13 meV per atom in nine of ten, but about one magnetic run in fifty ended in another state."}, "notes": ["A learned potential took the relaxation's first steps, and DFT finished it. No distortion of lower symmetry was looked for, except any that an order of spins or orbitals brings, so the crystal may be unstable against one.", "The hull is built from a list of measured and predicted phases of these elements, in the same method. Most of those were relaxed by a learned potential and then loosely by DFT, which in a few left the potential's cell as it was.", "In our tests the cohesive energies of 22 transition metals missed by 0.4 eV per atom on average, and a compound carries its elements' errors in proportion.", "The states at the Fermi level are averaged over about 0.1 eV.", "A label such as Nb1 counts that element's sites, in the structure's order.", "The formation energy is relative to bcc Nb, α-rhombohedral B and graphite.", "Our list of phases has no other structure of this formula, so none was compared."], "structure": {"cell": {"a": 3.24, "b": 37.634, "c": 3.141}, "sites": [["Nb", "4c", 0, 0.0358, 0.25], ["Nb", "4c", 0, 0.6618, 0.25], ["Nb", "4c", 0, 0.7807, 0.25], ["Nb", "4c", 0, 0.8946, 0.25], ["B", "4c", 0, 0.4398, 0.25], ["B", "4c", 0, 0.4882, 0.25], ["B", "4c", 0, 0.5856, 0.25], ["C", "4c", 0, 0.7201, 0.25], ["C", "4c", 0, 0.8382, 0.25]], "relaxed_in": "r²SCAN", "before_relaxation": {"source": "a measured one from the Crystallography Open Database", "space_group": "Cmcm", "cell": {"a": 3.229, "b": 37.544, "c": 3.133}, "sites": [["Nb", "4c", 0, 0.0358, 0.25], ["Nb", "4c", 0, 0.6619, 0.25], ["Nb", "4c", 0, 0.7804, 0.25], ["Nb", "4c", 0, 0.8944, 0.25], ["B", "4c", 0, 0.4398, 0.25], ["B", "4c", 0, 0.4883, 0.25], ["B", "4c", 0, 0.5857, 0.25], ["C", "4c", 0, 0.7202, 0.25], ["C", "4c", 0, 0.8381, 0.25]]}}, "values": {"formation_energy_eV_per_atom": -0.761, "energy_above_hull_meV_per_atom": 0, "cohesive_energy_eV_per_atom": 7.38, "band_gap_eV": 0.0, "states_at_fermi_level_per_eV_per_atom": 0.18, "unenhanced_sommerfeld_coefficient_mJ_per_K2_per_mol_of_atoms": 0.43, "density_g_per_cm3": 7.42, "volume_Å3_per_atom": 10.64, "magnetic_order": "none", "dimensions_of_bonding": 3, "is_polar": false, "nearest_neighbours_Å": {"B–B": 1.8, "Nb–C": 2.12, "Nb–B": 2.35}, "neighbours": {"Nb1": "12 B at 2.42 to 2.48 Å and 8 Nb at 3.05 to 3.24 Å", "Nb2": "5 C (1 at 2.19 and 4 at 2.26 Å), 1 B at 2.87 Å and 12 Nb at 3.10 to 3.24 Å [NbC₅B octahedron, uneven bonds]", "Nb3": "6 C (1 at 2.16, 4 at 2.26 and 1 at 2.28 Å) and 12 Nb at 3.13 to 3.24 Å [NbC₆ octahedron]", "Nb4": "1 C at 2.12 Å, 6 B (2 at 2.35 and 4 at 2.38 Å) and 10 Nb at 3.05 to 3.24 Å", "B1 and B2": "3 B at 1.80 to 1.84 Å and 6 Nb at 2.35 to 2.44 Å", "B3": "2 B at 1.84 Å (117° apart) and 6 Nb (4 at 2.38 and 2 at 2.48 Å)", "C1": "6 Nb (1 at 2.19, 4 at 2.26 and 1 at 2.28 Å)", "C2": "6 Nb (1 at 2.12, 1 at 2.16 and 4 at 2.26 Å)"}, "lowest_mixture_of_other_formulas": [{"formula": "Nb7B6C3", "space_group": "Cmmm", "share_of_atoms": 0.635, "formation_energy_eV_per_atom": -0.77, "structure_is_from": "the Materials Project"}, {"formula": "Nb7B4C4", "space_group": "Immm", "share_of_atoms": 0.357, "formation_energy_eV_per_atom": -0.755, "structure_is_from": "the Materials Project"}, {"formula": "C", "share_of_atoms": 0.008}], "energy_above_that_mixture_meV_per_atom": -2}, "measured": ["Measured at an unlisted temperature: a = 3.229 Å, b = 37.544 Å and c = 3.133 Å (Angew. Chem. Int. ed. 40, 1445, 2001; COD 1535277). The relaxed volume is 0.8% larger. In the measured cell, the relaxed fractional coordinates put every atom within 0.02 Å of its measured place.", "Measured: volume 10.55 Å³/atom (diffraction)."], "notes_on_the_results": {"notes": ["Through its 5 C, Nb2 shares edges with 8 Nb, and corners with 9 Nb (Nb–C–Nb 90 to 180°). Through its 6 C, Nb3 shares edges with 12 Nb, and corners with 6 Nb (Nb–C–Nb 178 to 180°). Through its 1 C, Nb4 shares corners with 5 Nb (Nb–C–Nb 90 to 180°). That count leaves out B.", "The relaxed crystal is itself among the listed phases, one from the Materials Project, and the Materials Project or the COD lists a sample in its space group.", "No lower state came from starting with parallel spins."]}, "run_times": {"relaxation_and_ground_state": ["r²SCAN single point, 2 runs (18 atoms): 10 s (56 k-points, spin-polarised) and 13 s (216 k-points, light settings) on 4 vCPUs (AMD EPYC).", "r²SCAN single point, 3 runs (18 atoms): from 8 s to 10 s (both of those: 216 k-points, spin-polarised, light settings) on 16 vCPUs (AMD EPYC), summing to 27 s.", "r²SCAN relaxation, 2 runs (18 atoms): 12 s (480 k-points, 3 steps) and 13 s (180 k-points, 6 steps) on 16 vCPUs (AMD EPYC).", "r²SCAN single point with band energies (18 atoms, 264 k-points, bands at 238 k-points): 16 s on 16 vCPUs (AMD EPYC).", "Together these used 20 vCPU-minutes."]}}